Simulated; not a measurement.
{"formula": "Ca3Pd3Cu2", "space_group": "Cmcm", "property": "plasma frequency and Fermi velocity", "method": {"name": "r²SCAN", "program": "The DFT code and BoltzTraP2 26.3.1", "known_error": "In our tests on 28 metals, its plasma frequencies missed the measured ones by 13% in the median and were mostly too high, most of all in the magnets Fe and FeSn, at 1.7 and 2.6 times the measured."}, "notes": ["BoltzTraP2 interpolated the bands from 15264 irreducible k-points. The sums over the Fermi surface are at 300 K, without spin–orbit coupling. The plasma frequency is Drude's, unscreened. All electrons are taken to have one mean free path λ, which isn't calculated. Correlations that make electrons heavier are left out."], "values": {"plasma_frequency_eV": 3.6, "rms_fermi_velocity_1e5_m_per_s": 5.21, "resistivity_times_mean_free_path_1e-16_ohm_m2": 21.1, "lowest_plasma_frequency_eV": 3.21, "highest_plasma_frequency_eV": 3.98, "resistivity_times_mean_free_path_along_best_axis_1e-16_ohm_m2": 19.1, "resistivity_times_mean_free_path_along_worst_axis_1e-16_ohm_m2": 23.3}, "structure": {"cell": {"a": 4.298, "b": 10.495, "c": 14.348}, "sites": [["Ca", "4c", 0, 0.1336, 0.25], ["Ca", "8f", 0, 0.4146, 0.1047], ["Pd", "4c", 0, 0.84, 0.25], ["Pd", "8f", 0, 0.1188, 0.0406], ["Cu", "8f", 0, 0.2856, 0.5981]], "relaxed_in": "r²SCAN", "starting_structure": "a calculated one from the Alexandria database"}, "ground_state": {"method": "r²SCAN", "program": "dft", "energy_above_hull_meV_per_atom": 74, "magnetic_order": "none"}, "notes_on_the_results": {"notes": ["The plasma frequency is 3.98 eV along c, 3.57 along b and 3.21 along a, with a root mean square of 3.60. On their own k-mesh, these sums have 0.37 states per eV and atom at the Fermi level.", "The resistivity times λ is 19.1 × 10⁻¹⁶ Ω m² along c, 21.4 along b and 23.3 along a, with a harmonic mean of 21.1."]}, "run_times": {"this_property": ["r²SCAN single point with band energies, 45 runs (16 atoms, 180 k-points): from 29 s (bands at 60 k-points) to 1.9 min (bands at 320 k-points) on 16 vCPUs (Intel Xeon), summing to 52 min.", "BoltzTraP2, band interpolation and Boltzmann transport, 5 runs (16 atoms, 8 bands): from 3 s (60 irreducible k-points) to 23 s (1,910 irreducible k-points) on 4 vCPUs (AMD EPYC), summing to 42 s.", "BoltzTraP2, band interpolation and Boltzmann transport, 2 runs (16 atoms, 8 bands): 92 s (5,489 irreducible k-points) and 16 min (15,264 irreducible k-points) on 32 vCPUs (Intel Xeon).", "Together these used 23 vCPU-hours."]}}